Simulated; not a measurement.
{"formula": "Zr6RhCu5", "space_group": "Cmmm", "property": "electric field gradients and quadrupole couplings", "method": {"name": "r²SCAN", "program": "dft", "known_error": "In our tests on 74 crystals, none a known magnet or with a U, 83 quadrupole couplings lay typically 10% from the measured ones, but small ones can be far off, and in four salts with nearly degenerate d orbitals Fe's Mössbauer splittings were mostly 1.6 to 3 times too large."}, "notes": ["The gradients are for atoms at rest. Vzz is the tensor's principal value of largest size. A coupling is the size of eQVzz/h, for the isotope's tabulated quadrupole moment Q (Stone, IAEA, INDC(NDS)-0833, 2021). A site's number counts its element's sites in the structure's order.", "The gradients are those of the magnetic state, whose order, uneven filling of the orbitals or slight distortion can give a site a gradient or an asymmetry that the structure's symmetry forbids. Where it makes a site's atoms differ, the largest is given. An NQR line leaves out the hyperfine field of that order, which would split it."], "caution": "Some of these results are doubtful; see the notes after them.", "values": {"sites": {"Zr1": {"Vzz_1e21_V_per_m2": 2.1, "asymmetry": 0.27, "isotope": "91Zr", "quadrupole_coupling_size_MHz": 8.95, "highest_NQR_line_MHz": 2.65}, "Zr2": {"Vzz_1e21_V_per_m2": 0.85, "asymmetry": 0.66, "isotope": "91Zr", "quadrupole_coupling_size_MHz": 3.6, "highest_NQR_line_MHz": 1.01}, "Rh": {"Vzz_1e21_V_per_m2": -0.8, "asymmetry": 0.86}, "Cu1": {"Vzz_1e21_V_per_m2": 2.09, "asymmetry": 0.28, "Vzz_axis": "along c", "isotope": "63Cu", "quadrupole_coupling_size_MHz": 11.1, "highest_NQR_line_MHz": 5.62}, "Cu2": {"Vzz_1e21_V_per_m2": -1.1, "asymmetry": 0.12, "Vzz_axis": "along c", "isotope": "63Cu", "quadrupole_coupling_size_MHz": 5.85, "highest_NQR_line_MHz": 2.93}, "Cu3": {"Vzz_1e21_V_per_m2": 0.21, "asymmetry": 0.56, "Vzz_axis": "along c", "isotope": "63Cu", "quadrupole_coupling_size_MHz": 1.13, "highest_NQR_line_MHz": 0.593}}}, "structure": {"cell": {"a": 4.59, "b": 13.813, "c": 6.572}, "sites": [["Zr", "4k", 0, 0, 0.25], ["Zr", "8n", 0, 0.3327, 0.2515], ["Rh", "2b", 0.5, 0, 0], ["Cu", "2c", 0.5, 0, 0.5], ["Cu", "4i", 0, 0.1691, 0], ["Cu", "4j", 0, 0.1638, 0.5]], "relaxed_in": "r²SCAN", "starting_structure": "a calculated one from the Alexandria database"}, "ground_state": {"method": "r²SCAN", "program": "dft", "energy_above_hull_meV_per_atom": 57, "magnetic_order": "ferromagnetic", "kind_of_order_is_decided_in_this_method": false}, "notes_on_the_results": {"notes": ["By Löwdin's projections, Cu1's d orbitals hold 9.66 electrons, and dxy + dx²−y² − (dxz + dyz)/2 − dz² is 0.00, with z along the axis of Vzz; Cu2's d orbitals hold 9.66 electrons, and dxy + dx²−y² − (dxz + dyz)/2 − dz² is 0.00, with z along the axis of Vzz; Cu3's d orbitals hold 9.65 electrons, and dxy + dx²−y² − (dxz + dyz)/2 − dz² is 0.00, with z along the axis of Vzz. These counts move charge from anions to cations, so they compare only between sites with like neighbours, and to about 0.03 electron. A positive imbalance makes Vzz more positive, but uneven p orbitals, which aren't counted, often outweigh it.", "At Zr1, Zr2 and Rh, a coarser mesh of k-points may change the gradient by up to a quarter, or by 0.04 × 10²¹ V/m² where it is small.", "Where the asymmetry is near 1, Vzz's sign and axis say little.", "The remaining notes are on the crystal's structure and ground state.", "The magnetic order is undecided, since the lowest states are too close to rank with confidence. DFT often gives a metal weak moments that the real one lacks, so this one's may not be real."]}, "run_times": {"this_property": ["r²SCAN single point with electric field gradients, 2 runs (12 atoms, spin-polarised): 62 s (432 k-points) and 1.7 min (900 k-points) on 16 vCPUs (Intel Xeon).", "r²SCAN single point (12 atoms, 480 k-points, spin-polarised): 71 s on 16 vCPUs (Intel Xeon).", "Together these used 63 vCPU-minutes."]}}